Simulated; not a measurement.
{"formula": "Al2PuCmO6", "space_group": "Cm", "property": "effective masses", "method": {"name": "r²SCAN without spin–orbit coupling or phonons, as the bare bands' conductivity masses, averaged over each edge's carriers at 300 K", "program": "The DFT code and BoltzTraP2 26.3.1"}, "notes": ["A carrier's mass is the harmonic mean over directions.", "The distance to the next band is the least at one k-point, among the states within 0.1 eV of the edge.", "A density-of-states mass is that of one band with both spins which would hold as many carriers.", "The moments are held in their order, which a real crystal may have lost at 300 K. Another order, even of nearly the same energy, can halve or double a heavy mass.", "In reality an actinide's 5f bands are much changed by spin–orbit coupling and by correlation, which are left out, so the figures for any edge that is made of them are only a rough guide.", "Coordinates of k are in the reciprocal axes of the conventional cell.", "The remaining notes are on the crystal's structure and ground state.", "Nearly all the compounds of Cm from which the hull is built are copies of like elements' compounds, so a missing competing phase is likelier than usual.", "A partly filled 5f shell has several states in r²SCAN, and a calculation can end in one that is up to 0.1 eV per atom above the lowest, with another gap and another ranking of the magnetic orders.", "r²SCAN puts the filled 5f levels of plutonium too high and the empty ones too low, so the real gap may be much wider than r²SCAN's, as it was by 1.5 to 2 eV in our tests of three dioxides.", "r²SCAN can choose the wrong magnetic order, or give one to a crystal that really has none."], "caution": "Some of these results are doubtful; see the notes after them.", "values": {"electron_mass_mₑ": 6.6, "electron_masses_by_direction_mₑ": {"at 12° from a": 5.7, "along b": 5.9, "at 12° from the normal to the ab plane": 9.0}, "electron_density_of_states_mass_mₑ": 6.2, "effective_density_of_conduction_states_at_300_K_per_cm3": 3.9e+20, "conduction_bottom_at": "zone-boundary point k = (1, 0, −0.5)", "distance_to_the_next_conduction_band_of_its_spin_eV": 0.01, "distance_to_the_conduction_bottom_of_the_other_spin_eV": 1.16, "hole_mass_mₑ": 5.3, "hole_masses_by_direction_mₑ": {"at 2° from the normal to the ab plane": 3.0, "at 2° from a": 8.6, "along b": 9.0}, "hole_density_of_states_mass_mₑ": 3.7, "effective_density_of_valence_states_at_300_K_per_cm3": 1.8e+20, "valence_top_at": "Γ", "distance_to_the_next_valence_band_of_its_spin_eV": 0.56, "distance_to_the_valence_top_of_the_other_spin_eV": 2.06}, "structure": {"cell": {"a": 7.466, "b": 7.461, "c": 5.306, "beta": 134.39}, "sites": [["Al", "4b", 0, 0.2499, 0], ["Pu", "2a", 0.002, 0, 0.5011], ["Cm", "2a", 0.4962, 0, 0.4983], ["O", "2a", 0.5537, 0, 0.0264], ["O", "2a", 0.9428, 0, 0.9675], ["O", "4b", 0.2519, 0.2088, 1.0034], ["O", "4b", 0.251, 0.2333, 0.5001]], "relaxed_in": "r²SCAN", "starting_structure": "a guess, made by putting other elements into another crystal's structure, with its cell estimated from like compounds, by learned potentials and a fit to DFT's volumes"}, "ground_state": {"method": "r²SCAN", "program": "dft", "energy_above_hull_meV_per_atom": 5, "magnetic_order": "ferrimagnetic"}, "notes_on_the_results": {"notes": ["The gap of these bands, 0.58 eV, is well under HSE06's, 3.10, so their edges may be other states than the real ones, or have other shapes.", "The remaining notes are on the crystal's structure and ground state.", "The ground state's moments on plutonium are the spins alone, without the orbital moments that spin–orbit coupling brings. The real moments on plutonium, and their order, may be quite different, or they may vanish."], "on_the_method": {"known_error": "We have no test on magnets or on bands as narrow as its electrons' and holes', whose masses depend strongly on the functional, and whose real carriers often hop as small polarons."}}, "run_times": {"this_property": ["r²SCAN single point with band energies, 5 runs (10 atoms, 7×7×7 k-mesh, spin-polarised): from 53 s (bands at 22 k-points) to 90 s (bands at 150 k-points) on 16 vCPUs (Intel Xeon), summing to 6.0 min.", "BoltzTraP2, band interpolation and Boltzmann transport (10 atoms, 3 bands, 435 irreducible k-points): 11 s on 4 vCPUs (AMD EPYC).", "Together these used 98 vCPU-minutes."]}}